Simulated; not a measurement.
{"formula": "Cr2CoNi", "space_group": "Pmmm", "property": "Bader charges", "method": {"name": "r²SCAN, with Bader's analysis of the density", "program": "our DFT code", "known_error": "In our tests on over 100 crystals, our DFT code's and VASP's mean charges of an element differed by 0.01 e in the median, and by about 0.3 e at most, in perchlorates, where our DFT code's match a calculation with all the electrons."}, "notes": ["A Bader charge is not an oxidation state: in a salt it's usually smaller, and in an alloy it also counts how the atoms share the space.", "Our own script averages the atoms' charges, and gives any maximum of the density on a bond between two like atoms of a non-metal or metalloid to those atoms.", "Electrons between the atoms, as in an electride, count as an atom's unless the density has a maximum there.", "The remaining notes are on the crystal's structure and ground state.", "r²SCAN puts the magnetic metals Cr, Fe and Co too low in energy beside many of their compounds, so one that has been made can seem unstable, most of all where that element is among its competing phases.", "r²SCAN can give a metal moments that are too large, or that the real one lacks, and can choose the wrong order."], "structure": {"cell": {"a": 2.499, "b": 3.66, "c": 5.006}, "sites": [["Cr", "2q", 0, 0, 0.2465], ["Co", "1f", 0.5, 0.5, 0], ["Ni", "1h", 0.5, 0.5, 0.5]], "relaxed_in": "r²SCAN", "starting_structure": "a calculated one from the Alexandria database"}, "values": {"mean_charges_e": {"Cr": 0.56, "Co": -0.53, "Ni": -0.6}, "mean_basin_volumes_Å3": {"Cr": 10.4, "Co": 12.4, "Ni": 12.6}}, "ground_state": {"method": "r²SCAN", "program": "our DFT code", "energy_above_hull_meV_per_atom": 142, "magnetic_order": "antiferromagnetic"}, "run_times": {"this_property": ["Our DFT code, r²SCAN single point with Bader charges (8 atoms, 882 k-points, spin-polarised): 46 s on 16 vCPUs (Intel Xeon)."]}}